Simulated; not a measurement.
{"formula": "La2Ru2In", "space_group": "Immm", "property": "optical response and colour of a metal", "method": {"name": "r²SCAN", "program": "dft", "known_error": "In our tests on 21 metals, its reflectance near 633 nm missed the measured one by 4 percentage points in the median, but by 19 to 28 in copper, TiN and AuAl₂, and in an earlier test by 38 in VN."}, "notes": ["The spectrum is that of independent particles, without local fields or spin–orbit coupling. The free electrons' damping isn't calculated, but taken as 0.1 eV. The transitions between bands are smeared by 0.1 eV, and their lifetimes, which would smooth peaks and dips, are left out.", "A reflectance is a flat surface's at normal incidence, and the colour is that of its mirror reflection in daylight. They and ε are means over polarisations. The film is free-standing and has that mean ε, and the sunlight is AM1.5G. The sphere is far smaller than the wavelength, and a value for a range is a mean over photon energy. The dip is the lowest clear local minimum from 390 to 750 nm, and its place is only rough.", "r²SCAN misplaces the f levels of La, so the transitions from or to them are unreliable.", "The lowest plasmon is taken as the first energy at which ε₁ rises through zero with an ε₂ under 2, or under 5 if that zero is sharp. The strongest peak of energy loss can lie far higher. Over 8 eV ε₁ often grazes zero, so the plasmon can be many eV wide, and another zero could have counted. Its energy hasn't been tested against measurement."], "structure": {"cell": {"a": 4.51, "b": 5.918, "c": 8.873}, "sites": [["La", "4i", 0, 0, 0.2915], ["Ru", "4g", 0, 0.291, 0], ["In", "2b", 0, 0.5, 0.5]], "relaxed_in": "r²SCAN", "starting_structure": "a calculated one from the Alexandria database"}, "values": {"unscreened_plasma_energy_of_free_electrons_eV": 3.66, "least_unscreened_plasma_energy_over_polarisations_eV": 3.1, "polarisation_of_plasmon_and_onset": "along b", "lowest_plasmon_eV": 11.98, "interband_onset_eV": null, "reflectance_percent": {"450 nm": 55, "550 nm": 53, "633 nm": 55, "650 nm": 55}, "permittivity_at_633_nm": {"ε1": 1.9, "ε2": 22}, "dip_in_reflectance": {"wavelength_nm": 560, "reflectance_percent": 53}, "interband_ε2": {"0.5 eV": 45, "0.75 eV": 38, "1 eV": 35, "1.25 eV": 32, "1.5 eV": 26, "2 eV": 21, "3 eV": 17, "5 eV": 6.4}, "colour_CIELAB": {"L*": 78, "a*": 1, "b*": -1, "C*": 1}, "sunlight_absorbed_by_an_opaque_piece_percent": 42, "daylight_through_a_10_nm_film_percent": 21, "width_of_hyperbolic_range_eV": 0.0, "absorption_of_a_small_sphere_in_water_um2_per_um3": {"400 to 700 nm": 13, "700 to 1350 nm": 4.8}, "mean_interband_ε2_from_800_to_2500_nm": 35}, "ground_state": {"method": "r²SCAN", "program": "dft", "energy_above_hull_meV_per_atom": 73, "magnetic_order": "none"}, "notes_on_the_results": {"notes": ["The free electrons' plasma energy is 3.66 eV (3.5 along a, 4.3 along b and 3.1 along c). The plasmon is given for light polarised along b, where the crystal conducts best. That polarisation's ε₁ first rises through zero at 2.63 eV, but with an ε₂ of 15 that is too damped to count as a plasmon. The lowest zero that is sharp, or has little loss, is the plasmon at 11.98 eV.", "For light polarised along b, the ε₂ of the transitions between bands is already over 1 at 0.3 eV, the lowest energy that is looked at, so no onset is given. A clear window, in which it stays under 1 just above the plasmon, is looked for only where the plasmon lies under 5 eV.", "At 633 nm, by axis, ε is −0.85 + 23i along a, −3.0 + 20i along b and 9.7 + 22i along c. Depending on the polarisation, it reflects 56% along a, 56% along b and 51% along c, a contrast of 6 points by the unrounded values.", "The absorption of a small sphere of it in water has no strong, clear peak between 0.5 and 5 eV, but rises to 83 μm² per μm³ by 5 eV. The sphere's plasmon needs ε₁ near −3.5 and a small ε₂.", "From 0.74 eV to 2.73 eV, ε₁ is negative for one polarisation and positive for another, and that is the widest of several such stretches. But to count as hyperbolic it has to be larger in size than ε₂ in both, and no such range is 0.05 eV wide. Within that stretch it comes nearest at 1.60 eV, where ε is −2.2 + 28i along a, −8.0 + 24i along b and 8.9 + 18i along c."]}, "run_times": {"this_property": ["r²SCAN single point with independent-particle optics (5 atoms, 576 k-points, 288-point k-mesh for the optics, 102 bands, k·p interpolation between the k-points): 88 s on 4 vCPUs (Intel Xeon)."]}}